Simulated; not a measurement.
{"formula": "Li2Ac3Tl4", "space_group": "C2/m", "property": "Bader charges", "method": {"name": "r²SCAN, with Bader's analysis of the density", "program": "our DFT code", "known_error": "In our tests on over 100 crystals, our DFT code's and VASP's mean charges of an element differed by 0.01 e in the median, and by about 0.3 e at most, in perchlorates, where our DFT code's match a calculation with all the electrons."}, "notes": ["Sites are numbered by element in the order of the structure's list, and are given only where an element's atoms differ by 0.05 e or more.", "A Bader charge is not an oxidation state: in a salt it's usually smaller, and in an alloy it also counts how the atoms share the space.", "Our own script averages the atoms' charges, and gives any maximum of the density on a bond between two like atoms of a non-metal or metalloid to those atoms.", "Electrons between the atoms, as in an electride, count as an atom's unless the density has a maximum there.", "The values leave out spin–orbit coupling."], "caution": "The crystal's structure or ground state is in some doubt; see the notes after the results.", "values": {"mean_charges_e": {"Li": 0.84, "Ac": 1.41, "Tl": -1.48}, "charges_of_unlike_sites_e": {"Tl1": -1.73, "Tl2": -1.22}, "mean_basin_volumes_Å3": {"Li": 4.2, "Ac": 31.6, "Tl": 42.6}}, "structure": {"cell": {"a": 11.885, "b": 5.091, "c": 9.84, "beta": 113.24}, "sites": [["Li", "4i", 0.3916, 0, 0.72], ["Ac", "2a", 0, 0, 0], ["Ac", "4i", 0.3354, 0, 0.3428], ["Tl", "4i", 0.0487, 0, 0.371], ["Tl", "4i", 0.2644, 0, 0.914]], "relaxed_in": "r²SCAN", "starting_structure": "a calculated one from the Open Quantum Materials Database"}, "ground_state": {"method": "r²SCAN", "program": "our DFT code", "energy_above_hull_meV_per_atom": 7, "magnetic_order": "ferromagnetic", "kind_of_order_is_decided_in_this_method": false}, "notes_on_the_results": {"notes": ["The remaining notes are on the crystal's structure and ground state.", "The magnetic order is undecided, since the lowest states are too close to rank with confidence. DFT often gives a metal weak moments that the real one lacks, so this one's may not be real."]}, "run_times": {"this_property": ["Our DFT code, r²SCAN single point with Bader charges (9 atoms, 375 k-points, spin-polarised): 56 s on 16 vCPUs (AMD EPYC)."]}}